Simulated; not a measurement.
{"case": "Sn in place of Si at the interface of Ti₅Si₃(0001) on Si(111)", "method": "The results below are calculated by density functional theory, and not measured. Each follows the name of its functional. The learned potential PET-MAD relaxed 251 starting structures. From its lowest, r²SCAN in our DFT code (PAW, 500 eV, Gaussian smearing of 0.1 eV) relaxed 19 to 0.02 eV/Å on a shifted 3×3 k-mesh, and gave the listed sites' values on 6×6. The slab has a dipole correction. Its two ends are held, at the distance that PET-MAD's relaxation or else the clean cell gave, unless r²SCAN's stress across it was over 0.3 GPa and so reset that. HSE06, also in our DFT code, ran on the whole cell at r²SCAN's structures. Its value is its difference from r²SCAN on 4×4, added to r²SCAN's. Taking that on 3×3 instead moves the energies and shifts that are given by up to 0.01 eV. For 4 of HSE06's sites our DFT code warned that a state with a gap or unpaired electrons might lie lower, which wasn't pursued. Band edges are the bulk crystal's in the same functional, placed in the cell by the potential at its atoms. For the lower density, only each region's lowest site, and any undistorted rival of a distorted one, were relaxed again by r²SCAN in a wider cell, with spin where they had it and values on 3×3. The meshes leave a change of under about 0.03 eV between the densities unresolved. A site has spin only where a moment is given. Nothing has spin–orbit coupling.", "check_against_measurements": "This method failed its check against measurements: r²SCAN missed 14 segregation and partition energies at silicides and germanides by 0.46 eV (root mean square), against 0.28 eV for guessing zero, though nearly all of those rest on one study each and about half weren't at equilibrium. Its shifts at the lowest site missed 22 measured changes in the effective barrier, mostly at unknown densities of dopant, by 0.26 eV, against 0.29 eV for guessing no change, and had the right sign for only 11 of the 15 that were 0.1 eV or more. No measurement tested the segregation energy from the semiconductor's interior, which site is lowest, the barriers themselves, or any value in HSE06 or at the lower density.", "numerical_checks": "In 24 cases at contacts, r²SCAN single points in VASP came within 0.08 eV of our DFT code's for one segregation energy each and any shift, and a finer k-mesh moved those by up to 0.04 eV. A longer search found no lower site for that energy but for a form of Se in Si that only a dense sheet can take. A slab thinner by a fifth moved four dopants' energies at one contact by up to 0.07 eV from the semiconductor's interior and 0.13 eV from the metal's.", "limits": "This is one ordered interface at 0 K, with one dopant atom in each cell. It has no steps, dislocations, vacancies, clusters or second phases, which can dominate a real sample, and nothing tests whether so much of the dopant would dissolve.", "interface": "Calculated figures here are r²SCAN's, unless another method is named. Ti₅Si₃ (Mn₅Si₃ type, space group P6_3/mcm, with a = 7.45 and c = 5.11 Å before straining) is laid with its (0001) face on Si(111), and its [1 −1 0 0] direction along the semiconductor's [1 1 −2]. The semiconductor has r²SCAN's own lattice, and the contact is strained to fit it, by +3.4% both along that direction and across it. That leaves it under a mean tension of 7.8 GPa, which a relaxed film lacks. That stress lowers a dopant's energy inside the contact by about 0.24 eV for each 5 Å³ that it adds, and does the opposite for one that shrinks the crystal. This orientation was picked because it fits a small cell, and needn't be the one in which a real film grows. The Si ends in a plane of 3 Si (a whole one has 4). The next plane has 3 Ti and 3 Si, and the one over it 2 Ti and 1 Si. At the interface, 1 Si lies off the contact's own sites, and is counted with it. The bonds from the semiconductor to the contact, up to 1.2 times the sum of the covalent radii, are 12 Si–Ti of 2.56 to 3.01 Å and 3 Si–Si of 2.37 to 2.53 Å. The slab has 29 Å of the semiconductor under 16 Å of the contact. The contact's far face is held on the strained crystal's sites, and is bare. The clean slab is calculated without spin, though r²SCAN would give the contact moments of up to 0.5 μB an atom. Hydrogen closes every bond of the semiconductor's far face. The learned potential PET-MAD searched over where each crystal ends and how the two lie, with single atoms of Ti and Si added or removed, and r²SCAN relaxed 10 of its lowest structures. The lowest of those was taken. Short anneals with that potential then found no lower arrangement of the same atoms. The search may have missed a lower structure, and kept only abrupt ones, so any mixing or further reaction of the two crystals is left out. The structure wasn't compared with a measured one.", "definitions": "The segregation energy is that of the cell with Sn on the lowest site found at the interface, less that with it on the lowest found in one side's interior, both in place of Si. It is negative where the dopant prefers the interface, which reaches from about 4.2 Å under the boundary to 4.1 Å over it. The boundary is the height at which Si, below, meets Ti₅Si₃. The energies in sites count from that lowest site at the interface. Every cell is neutral and has one dopant, so in an interior too the dopants form a sheet. Its carriers can pass to the other side, 1 to 2 nm away, so that reference isn't a bulk crystal's at a set Fermi level. The shift is the doped cell's barrier for electrons less the clean cell's, from the electrostatic potential at the deep atoms of each side, so that it includes any band bending in the first 1 to 2 nm. The barrier for holes changes by as much the other way. A barrier lies between the Fermi level and a band edge of bulk Si, and is negative where the Fermi level is in that band. Sn was also tried in place of Ti or as an interstitial, with DFT only where the potential put that near the lowest. Sites that replace different atoms are compared at the chemical potentials that the crystals Si and Ti₅Si₃ set.", "warnings": ["In r²SCAN the fit leaves Ti₅Si₃ under a mean tension of 7.8 GPa, which can move a misfitting dopant's energy there by tenths of an eV from a relaxed film's.", "Some of these results are doubtful; see the notes after them."], "dopant_density_in_1e14_per_cm2": 1.95, "segregation_energy_eV": {"from the interior of Si": {"r2SCAN": -0.73, "HSE06": -0.72}, "from the interior of Ti₅Si₃": {"r2SCAN": -1.02, "HSE06": -1.03}}, "electron_barrier_shift_eV": {"r2SCAN": -0.11, "HSE06": -0.16}, "lowest_site_at_the_interface": {"relaxed_in": "r2SCAN", "place": "the second atomic layer of Si", "sort": "in place of Si", "height_over_the_boundary_A": -1.5, "neighbours": "3 Si at 2.59 to 2.84 Å and 2 Ti at 2.81 to 2.90 Å", "replaces_atom": 76}, "partition_energy_eV": {"inside Ti₅Si₃ less inside Si": {"r2SCAN": 0.3, "HSE06": 0.32}}, "barriers_eV": {"r2SCAN": {"clean": {"for electrons": 0.5, "for holes": 0.28}, "doped": {"for electrons": 0.39, "for holes": 0.39}}, "HSE06": {"clean": {"for electrons": 0.67, "for holes": 0.49}, "doped": {"for electrons": 0.51, "for holes": 0.65}}}, "at_a_lower_density_in_r2SCAN": {"dopant_density_in_1e14_per_cm2": 0.65, "segregation_energy_eV": {"from the interior of Si": -0.58, "from the interior of Ti₅Si₃": -0.96}, "electron_barrier_shift_eV": -0.03, "neighbours_at_the_interface": "3 Si at 2.57 to 2.80 Å and 2 Ti at 2.80 to 2.88 Å"}, "over_all_sorts_of_site_in_r2SCAN": {"lowest_sort": {"at the interface": "in place of Si", "inside Si": "in place of Si", "inside Ti₅Si₃": "in place of Ti"}, "segregation_energy_eV": {"from the interior of Si": -0.73, "from the interior of Ti₅Si₃": -0.78}, "electron_barrier_shift_eV": -0.11}, "sites": [{"relaxed_in": "r2SCAN", "place": "the interior of Si", "sort": "in place of Si", "height_over_the_boundary_A": -14.0, "neighbours": "4 Si at 2.50 to 2.54 Å", "replaces_atom": 54, "counts_as_the_interface": false, "energy_eV": {"r2SCAN": 0.73, "HSE06": 0.72}}, {"relaxed_in": "r2SCAN", "place": "the sixth atomic layer of Si", "sort": "in place of Si", "height_over_the_boundary_A": -7.7, "neighbours": "4 Si at 2.50 to 2.55 Å", "replaces_atom": 58, "counts_as_the_interface": false, "energy_eV": {"r2SCAN": 0.68}}, {"relaxed_in": "r2SCAN", "place": "the third atomic layer of Si", "sort": "in place of Si", "height_over_the_boundary_A": -3.6, "neighbours": "4 Si at 2.52 to 2.59 Å", "replaces_atom": 78, "counts_as_the_interface": true, "energy_eV": {"r2SCAN": 0.5, "HSE06": 0.49}, "electron_barrier_shift_eV": {"r2SCAN": -0.02, "HSE06": -0.02}}, {"relaxed_in": "r2SCAN", "place": "the second atomic layer of Si", "sort": "in place of Si", "height_over_the_boundary_A": -1.5, "neighbours": "3 Si at 2.56 to 2.68 Å and 1 Ti at 2.82 Å", "replaces_atom": 82, "counts_as_the_interface": true, "energy_eV": {"r2SCAN": 0.31}, "electron_barrier_shift_eV": {"r2SCAN": -0.08}}, {"relaxed_in": "r2SCAN", "place": "the second atomic layer of Si", "sort": "in place of Si", "height_over_the_boundary_A": -1.5, "neighbours": "3 Si at 2.59 to 2.84 Å and 2 Ti at 2.81 to 2.90 Å", "replaces_atom": 76, "counts_as_the_interface": true, "energy_eV": {"r2SCAN": 0.0, "HSE06": 0.0}, "electron_barrier_shift_eV": {"r2SCAN": -0.11, "HSE06": -0.16}}, {"relaxed_in": "r2SCAN", "place": "the second atomic layer of Si", "sort": "in place of Si", "height_over_the_boundary_A": -1.5, "neighbours": "3 Si at 2.59 to 2.69 Å and 1 Ti at 2.83 Å", "replaces_atom": 75, "counts_as_the_interface": true, "energy_eV": {"r2SCAN": 0.18}, "electron_barrier_shift_eV": {"r2SCAN": -0.09}}, {"relaxed_in": "r2SCAN", "place": "the first atomic layer of Si", "sort": "in place of Si", "height_over_the_boundary_A": -0.8, "neighbours": "5 Si at 2.61 to 3.20 Å and 3 Ti at 2.89 to 3.22 Å", "replaces_atom": 72, "counts_as_the_interface": true, "energy_eV": {"r2SCAN": 0.32}, "electron_barrier_shift_eV": {"r2SCAN": -0.08}}, {"relaxed_in": "r2SCAN", "place": "the interior of Ti₅Si₃", "sort": "in place of Ti", "height_over_the_boundary_A": 8.5, "neighbours": "5 Si at 2.80 to 3.04 Å and 10 Ti at 3.14 to 3.28 Å", "replaces_atom": 109, "counts_as_the_interface": false, "energy_eV": {"r2SCAN": 0.78}}, {"relaxed_in": "r2SCAN", "place": "the interior of Ti₅Si₃", "sort": "in place of Si", "height_over_the_boundary_A": 8.5, "neighbours": "9 Ti at 2.74 to 2.87 Å", "replaces_atom": 114, "counts_as_the_interface": false, "energy_eV": {"r2SCAN": 1.02, "HSE06": 1.03}}], "change_in_an_electrons_potential_energy": {"about": "In r²SCAN, with the dopant on that lowest site: the median over the other atoms in slices of 4 Å, against the deep atoms of Si.", "height_over_the_boundary_A": [-29, -26, -22, -18, -14, -10, -6, -2, 2, 6, 10, 14, 16], "eV": [0.0, 0.0, 0.0, 0.0, 0.0, 0.0, -0.02, 0.02, 0.1, 0.11, 0.11, 0.11, 0.11]}, "structures": {"about": "Cartesian positions in Å, both relaxed in r²SCAN. The doped one has the lowest site at the interface, and began from PET-MAD's relaxed structure. Atoms count from 1.", "cell": [[7.6993, 0.0, 0.0], [-3.8496, 6.6678, 0.0], [0.0, 0.0, 60.2608]], "boundary_z": 37.68, "held_atoms": [1, 2, 8, 9, 15, 16, 22, 23, 29, 30, 31, 32, 131, 132, 133, 134, 135, 136, 137, 138], "clean": ["Si -1.913 3.333 7.995", "Si 0.012 4.444 8.754", "Si 0.012 4.442 11.109", "Si 1.936 5.553 11.896", "Si 1.936 5.551 14.253", "Si -3.838 6.663 15.038", "Si -3.838 6.661 17.394", "Si -3.838 6.667 7.996", "Si 1.937 1.110 8.755", "Si 1.937 1.108 11.110", "Si 3.861 2.219 11.897", "Si 3.862 2.217 14.255", "Si -1.913 3.329 15.040", "Si -1.913 3.328 17.397", "Si 1.937 3.333 7.995", "Si 3.862 4.444 8.755", "Si 3.862 4.442 11.110", "Si -1.913 5.553 11.896", "Si -1.913 5.551 14.253", "Si 0.011 6.662 15.040", "Si 0.011 6.661 17.398", "Si 0.012 6.667 7.995", "Si 5.786 1.110 8.755", "Si 5.787 1.108 11.110", "Si 0.012 2.219 11.896", "Si 0.012 2.218 14.253", "Si 1.936 3.329 15.040", "Si 1.936 3.328 17.397", "H -1.914 3.333 6.500", "H -3.838 6.666 6.501", "H 1.938 3.333 6.500", "H 3.862 0.000 6.500", "Si 1.935 1.105 18.182", "Si 1.934 1.103 20.539", "Si 3.861 2.214 21.319", "Si 3.861 2.211 23.674", "Si -1.919 3.324 24.467", "Si -1.922 3.321 26.823", "Si 0.011 4.428 27.583", "Si 0.011 4.418 29.929", "Si 1.910 5.543 30.739", "Si 0.011 4.438 18.187", "Si 0.011 4.437 20.546", "Si 1.938 5.550 21.328", "Si 1.939 5.548 23.686", "Si -3.839 6.658 24.489", "Si -3.838 6.657 26.855", "Si 1.947 1.107 27.620", "Si 1.957 1.110 29.981", "Si 3.867 2.212 30.849", "Si 5.787 1.104 18.181", "Si 5.787 1.103 20.538", "Si 0.010 2.213 21.331", "Si 0.010 2.210 23.690", "Si 1.939 3.323 24.463", "Si 1.942 3.321 26.817", "Si 3.857 4.427 27.634", "Si 3.855 4.422 30.001", "Si -1.897 5.542 30.714", "Si 3.861 4.439 18.181", "Si 3.861 4.437 20.538", "Si -1.916 5.549 21.328", "Si -1.918 5.548 23.686", "Si 0.010 6.658 24.463", "Si 0.010 6.656 26.818", "Si 5.773 1.104 27.618", "Si 5.765 1.103 29.977", "Si 0.007 2.201 30.727", "Si 1.878 5.535 33.091", "Si 3.869 6.615 33.716", "Si 3.847 6.447 36.024", "Si 1.733 1.111 37.039", "Si 3.878 2.238 33.247", "Si -1.846 3.363 33.961", "Si -1.551 3.440 36.352", "Si -0.151 6.390 36.385", "Si -1.858 5.531 33.056", "Si 3.844 -0.011 33.999", "Si 5.790 1.057 36.648", "Si 0.009 2.220 33.074", "Si 1.893 3.337 33.921", "Si 1.706 3.359 36.288", "Si 3.929 4.154 36.874", "Ti 1.299 1.754 39.672", "Ti 5.017 3.960 39.640", "Ti 0.149 4.449 38.188", "Ti 6.133 1.225 41.178", "Ti -0.668 6.205 41.246", "Ti 2.320 4.495 41.277", "Si -1.083 2.188 38.733", "Si -1.732 6.134 38.918", "Si 2.591 3.771 38.798", "Si -0.259 3.547 41.033", "Si -3.319 6.216 41.064", "Si 3.613 2.169 41.117", "Ti 5.141 3.977 42.354", "Ti 1.297 1.763 42.362", "Ti 0.325 4.500 43.645", "Ti 3.242 6.192 43.642", "Ti 4.179 1.201 43.654", "Si -1.043 2.141 43.646", "Si -1.725 6.196 43.679", "Si 2.815 3.572 43.682", "Si 1.278 6.099 39.729", "Ti 3.425 6.341 38.553", "Ti 4.048 1.268 38.544", "Ti 1.293 1.748 44.930", "Ti 5.152 3.966 44.923", "Ti 6.123 1.208 46.183", "Ti -0.643 6.193 46.192", "Ti 2.271 4.511 46.185", "Si -0.207 3.588 46.186", "Si -3.386 6.192 46.185", "Si 3.645 2.132 46.187", "Ti 5.150 3.969 47.450", "Ti 1.301 1.746 49.962", "Ti 1.300 1.747 47.450", "Ti 5.148 3.968 49.965", "Ti 0.331 4.515 48.718", "Ti 3.240 6.194 48.719", "Ti 4.180 1.204 48.721", "Ti 6.120 1.204 51.234", "Ti -0.637 6.191 51.234", "Ti 2.268 4.513 51.234", "Si -1.043 2.136 48.707", "Si -1.713 6.192 48.710", "Si 2.807 3.585 48.707", "Si -0.207 3.579 51.260", "Si -3.384 6.192 51.260", "Si 3.643 2.134 51.262", "Ti 5.151 3.969 52.498", "Ti 1.302 1.746 52.498", "Ti 0.330 4.508 53.761", "Ti 3.246 6.192 53.761", "Ti 4.179 1.207 53.761", "Si -1.043 2.130 53.761", "Si -1.708 6.192 53.761", "Si 2.806 3.586 53.761"], "doped": ["Si -1.913 3.333 7.823", "Si 0.012 4.444 8.582", "Si 0.013 4.450 10.936", "Si 1.938 5.562 11.723", "Si 1.938 5.567 14.079", "Si -3.836 6.679 14.865", "Si -3.836 6.684 17.221", "Si -3.838 6.667 7.824", "Si 1.937 1.110 8.583", "Si 1.938 1.116 10.937", "Si 3.862 2.228 11.724", "Si 3.863 2.233 14.081", "Si -1.911 3.345 14.866", "Si -1.911 3.351 17.223", "Si 1.937 3.333 7.823", "Si 3.862 4.444 8.583", "Si 3.863 4.450 10.937", "Si -1.912 5.562 11.723", "Si -1.911 5.567 14.079", "Si 0.013 6.679 14.865", "Si 0.014 6.683 17.222", "Si 0.012 6.667 7.823", "Si 5.786 1.110 8.583", "Si 5.787 1.116 10.937", "Si 0.013 2.228 11.724", "Si 0.013 2.233 14.080", "Si 1.938 3.345 14.866", "Si 1.938 3.351 17.224", "H -1.914 3.333 6.328", "H -3.838 6.666 6.329", "H 1.938 3.333 6.328", "H 3.862 0.000 6.328", "Si 1.938 1.128 18.007", "Si 1.939 1.133 20.364", "Si 3.864 2.245 21.148", "Si 3.865 2.249 23.503", "Si -1.911 3.362 24.288", "Si -1.911 3.366 26.643", "Si 0.017 4.474 27.423", "Si 0.020 4.474 29.777", "Si 1.942 5.596 30.554", "Si 0.013 4.463 18.011", "Si 0.014 4.468 20.369", "Si 1.940 5.581 21.153", "Si 1.941 5.587 23.511", "Si -3.835 6.699 24.307", "Si -3.835 6.706 26.671", "Si 1.947 1.154 27.447", "Si 1.955 1.164 29.809", "Si 3.869 2.278 30.652", "Si 5.788 1.128 18.006", "Si 5.789 1.133 20.362", "Si 0.013 2.244 21.149", "Si 0.013 2.248 23.505", "Si 1.938 3.361 24.282", "Si 1.939 3.364 26.634", "Si 3.860 4.471 27.424", "Si 3.858 4.470 29.776", "Si -1.916 5.588 30.519", "Si 3.863 4.463 18.009", "Si 3.864 4.468 20.366", "Si -1.913 5.581 21.154", "Si -1.913 5.586 23.512", "Si 0.014 6.697 24.295", "Si 0.015 6.702 26.653", "Si 5.781 1.152 27.447", "Si 5.777 1.161 29.808", "Si 0.014 2.256 30.580", "Si 1.931 5.588 32.906", "Si 3.884 6.687 33.644", "Si 3.929 6.568 35.989", "Si 1.656 1.345 37.154", "Si 3.882 2.332 33.046", "Si -1.844 3.425 33.816", "Si -1.588 3.507 36.220", "Sn -0.156 6.295 36.170", "Si -1.898 5.576 32.855", "Si 3.846 0.050 33.624", "Si 5.885 1.171 36.657", "Si 0.012 2.276 32.936", "Si 1.896 3.402 33.775", "Si 1.770 3.526 36.146", "Si 3.949 4.248 36.840", "Ti 1.309 1.758 39.694", "Ti 5.036 3.969 39.664", "Ti 0.182 4.348 38.175", "Ti 6.122 1.197 41.172", "Ti -0.654 6.184 41.250", "Ti 2.324 4.484 41.275", "Si -1.094 2.190 38.788", "Si -1.703 6.129 38.905", "Si 2.637 3.758 38.796", "Si -0.254 3.522 41.076", "Si -3.314 6.206 41.078", "Si 3.620 2.158 41.122", "Ti 5.139 3.971 42.363", "Ti 1.304 1.749 42.371", "Ti 0.327 4.491 43.656", "Ti 3.242 6.181 43.646", "Ti 4.180 1.189 43.657", "Si -1.041 2.132 43.639", "Si -1.723 6.185 43.685", "Si 2.815 3.560 43.689", "Si 1.280 6.060 39.685", "Ti 3.454 6.368 38.543", "Ti 4.056 1.260 38.538", "Ti 1.291 1.738 44.937", "Ti 5.155 3.955 44.927", "Ti 6.123 1.198 46.186", "Ti -0.641 6.184 46.197", "Ti 2.271 4.503 46.191", "Si -0.206 3.579 46.196", "Si -3.386 6.183 46.187", "Si 3.645 2.123 46.188", "Ti 5.150 3.962 47.453", "Ti 1.301 1.741 49.963", "Ti 1.301 1.739 47.454", "Ti 5.149 3.963 49.967", "Ti 0.332 4.508 48.722", "Ti 3.240 6.189 48.720", "Ti 4.181 1.197 48.723", "Ti 6.121 1.200 51.236", "Ti -0.636 6.188 51.236", "Ti 2.268 4.511 51.235", "Si -1.042 2.131 48.709", "Si -1.712 6.185 48.714", "Si 2.808 3.579 48.710", "Si -0.207 3.576 51.262", "Si -3.384 6.189 51.261", "Si 3.643 2.132 51.262", "Ti 5.151 3.969 52.498", "Ti 1.302 1.746 52.498", "Ti 0.330 4.508 53.761", "Ti 3.246 6.192 53.761", "Ti 4.179 1.207 53.761", "Si -1.043 2.130 53.761", "Si -1.708 6.192 53.761", "Si 2.806 3.586 53.761"]}, "notes_on_the_results": {"warnings": ["In r²SCAN the segregation energy from Si changes by +0.15 eV at the lower density, so the main value isn't a lone dopant's.", "Inside Ti₅Si₃, r²SCAN puts Sn 0.24 eV lower in place of Ti, so the main value from there isn't counted from its lowest site."]}, "run_times": ["r²SCAN relaxation in our DFT code, 20 runs (138 to 139 atoms): 183 to 316 s each on 16 vCPUs (AMD EPYC).", "search of the dopant's sites with the learned potential PET-MAD (138 atoms): 339 s on 16 vCPUs (Intel Xeon).", "r²SCAN single point in our DFT code, 25 runs (2 to 138 atoms): 3 to 494 s each on 16 vCPUs (AMD EPYC).", "HSE06 single point in our DFT code, 10 runs (138 atoms): 257 to 451 s each on 32 vCPUs (AMD EPYC).", "r²SCAN relaxation in our DFT code, 4 runs (414 atoms): 566 to 805 s each on 32 vCPUs (AMD EPYC).", "r²SCAN single point in our DFT code, 4 runs (414 atoms): 227 to 788 s each on 32 vCPUs (AMD EPYC).", "r²SCAN band edges of a bulk crystal in our DFT code, 2 runs (2 atoms): 5 s each on 16 vCPUs (AMD EPYC).", "HSE06 band edges of a bulk crystal in our DFT code (2 atoms): 7 s on 16 vCPUs (AMD EPYC)."]}